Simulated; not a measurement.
{"formula": "Ba2InNbO6", "space_group": "Fm-3m", "property": "point defect", "of": {"defect": "Nb on In's site"}, "method": {"name": "r²SCAN supercell at one k-point, searched from several starting structures in PBEsol, relaxed in VASP, given its energies by single points in our DFT code, corrected for its size, and set against HSE06's band edges", "program": "VASP 6.6.1 for the supercells' structures, with our DFT code for their energies, our DFT code for the band edges and the permittivity, and pydefect 0.10.1 for the correction", "known_error": "This sort of defect wasn't checked systematically, but donors' levels deeper than 0.1 eV were 0.4 eV from measured ones on average, and anion vacancies' 0.6 eV; formation energies were 0.5 eV off for Schottky and Frenkel pairs, nearly all in halides, and a like calculation of neutral oxygen vacancies was 0.8 eV off. All those tests but the oxygen vacancies' had VASP's energies for the supercells, and not our DFT code's. The cells weren't relaxed again in our DFT code, which would usually change the energies only slightly. A capture's relaxation and emission peak are more sensitive to that."}, "notes": ["Where Nb has a partly filled d or f shell, its levels are less sure, since r²SCAN misplaces such a shell.", "The remaining notes are on the crystal's structure and ground state.", "In a wide-gap oxide of Ti, V, Nb, Ta, Mo or W, the gap in r²SCAN is typically 0 to 15% below the measured edge of absorption, by our tests."], "caution": "Some of these results are doubtful; see the notes after them.", "values": {"host_band_gap_eV": 5.12, "stable_charges": [2, 1, 0, -1], "further_charges_may_be_stable": true, "transition_levels": [{"charges": "+2/+1", "above_valence_band_eV": 4.11, "below_conduction_band_eV": 1.01}, {"charges": "+1/0", "above_valence_band_eV": 4.15, "below_conduction_band_eV": 0.97}, {"charges": "0/-1", "above_valence_band_eV": 4.17, "below_conduction_band_eV": 0.95}], "formation_energy_with_fermi_level_at_valence_band_top_eV": {"+2": -6.8, "+1": -2.69, "0": 1.46, "-1": 5.63}, "formation_energy_with_fermi_level_in_mid_gap_eV": -1.68, "growth_for_these_energies": {"favours_the_defect": "most", "chemical_potentials_from_elements_at_0_K_eV": {"Nb": -2.95, "In": 0.0}, "in_equilibrium_with": ["elemental In", "solid Ba₅Nb₄O₁₅ from the Materials Project"]}, "opposite_growth": {"chemical_potentials_from_elements_at_0_K_eV": {"Nb": -10.07, "In": -3.07}, "in_equilibrium_with": ["O₂ gas at 1000 K and 1 bar", "solid Ba₄InNbO₈ (structure by analogy)", "solid BaIn₂O₄ from OQMD"], "adds_to_formation_energy_eV": 4.05}, "unpaired_electrons": {"+2": 0, "+1": 1, "0": 2, "-1": 3}, "capture_of_a_carrier": {"charge_before": 1, "captures": "hole", "zero_phonon_line_eV": 4.11, "relaxation_energy_eV": 0.82, "mean_phonon_energy_meV": 81, "huang_rhys_factor": null, "classical_barrier_to_nonradiative_capture_eV": null, "emission_peak_if_radiative_eV": 3.3, "emission_width_at_300_K_eV": 0.63}}, "structure": {"cell": {"a": 8.307}, "sites": [["Ba", "8c", 0.25, 0.25, 0.25], ["In", "4a", 0, 0, 0], ["Nb", "4b", 0.5, 0.5, 0.5], ["O", "24e", 0.2603, 0, 0]], "relaxed_in": "r²SCAN", "starting_structure": "a calculated one from the Materials Project"}, "ground_state": {"method": "r²SCAN", "program": "our DFT code", "energy_above_hull_meV_per_atom": 0, "magnetic_order": "none"}, "notes_on_the_results": {"notes": ["Charges from +2 to −4 were calculated, in a supercell of 60 atoms whose images lie 10.2 Å apart. There, at one mean-value k-point, away from Γ, VASP relaxed 24 defect structures with PBEsol, and then, with r²SCAN, the best at each charge that the defect held. A relaxation stops, often at its first step in the second functional, once it is predicted to gain under 4 meV more in the first or 8 meV in the second, and that gain is counted. One that runs out of steps may have up to 50 meV left. The size correction (after Kumagai and Oba) uses a static permittivity of 29.", "Aligned by the mean electrostatic potential, HSE06's valence-band top lies 0.76 eV below r²SCAN's, and its conduction-band bottom 0.37 eV above r²SCAN's, whose gap is 4.00 eV with the supercell's settings. Unless it is said below, a deep level stays put while those edges move, so its depth changes by that edge's shift.", "The formation energies and levels are from single points in our DFT code with r²SCAN, at the same k-point, on the structures that VASP relaxed: the perfect cell's and the defect's at charges of +2, +1, 0, −1, −2, −3 and −4. The elements' energies are our DFT code's too, as the chemical potentials are. The structures, the spins, the orbitals that decide which states count and the relaxation that follows a capture are VASP's. So are r²SCAN's own gap and band edges above, and the energy by which the perfect crystal traps a carrier, which therefore compares only roughly with the energies here.", "At a charge of +2, it has 6 O at 2.03 Å, where In had 6 O at 2.16 Å. At a charge of +1, with one unpaired electron and 59% of the atoms' spin on one Nb, it has 6 O at 2.02 to 2.09 Å, where In had 6 O at 2.16 Å. At a charge of 0, with two unpaired electrons and 51% of the atoms' spin on one Nb, it has 6 O at 2.07 to 2.11 Å, where In had 6 O at 2.16 Å. At a charge of −1, with three unpaired electrons and 46% of the atoms' spin on one Nb, it has 6 O at 2.10 Å, where In had 6 O at 2.16 Å. At a charge of −3, with one unpaired electron and 48% of the atoms' spin on one Nb, it has 6 O at 2.10 Å, where In had 6 O at 2.16 Å.", "At a charge of +1 the defect can capture a hole from the valence-band top, which frees 4.11 eV. The atoms then move, by 1.2 amu^½ Å in mass-weighted distance, and give 0.82 eV to phonons, so the emission peaks at 3.30 eV. Of that relaxation, 0.49 eV is the correction for the cell's size, mostly for the ions' polarisation beyond it. The motion and its forces are only those within the cell. By the forces that set off that motion, the phonons' mean energy is 81 meV. That makes the band 0.61 eV wide at half its height in the cold, and 0.63 eV at 300 K. The classical barrier to capture and the Huang–Rhys factor are too sensitive to the small forces that were left on the initial structure to be given. Any error in HSE06's gap passes into these energies. Stiff modes rule the phonons' mean energy, so a Huang–Rhys factor made from it would be a lower bound. This isn't the light of a transition within Nb's own d or f shells, which wasn't calculated. The hole is taken from its band's edge, though by this method it first traps itself in this crystal, by 0.41 eV, which would lower the zero-phonon line by as much. In our tests in GaN, this method's emission peaks were 0.15 to 0.9 eV too low.", "At a charge of −3, but for the move of the conduction-band bottom to HSE06's, electrons are bound hardly more deeply than in the perfect crystal, if at all, and may lie on the host. So that charge isn't counted. The charge −2 misses being stable by 0.31 eV. But its electron is taken to move with the conduction-band bottom from r²SCAN to HSE06, which adds 0.37 eV, while those at −3 aren't, in much the same structure. So it may be stable, and its energy and levels aren't settled. Whether a charge more negative than −1 is stable isn't known, since that turns on an energy that this method can't give.", "O₂ is taken as no richer than at 1000 K and 1 bar, and all else is at 0 K. With the Fermi level less than 3.40 eV above the valence-band top its energy is below zero, so it would form until it had pushed the Fermi level back.", "The charges +1 and 0 are stable by 0.02 eV at most, which is within this method's error, so they may not all be stable. Each charge's spin was chosen at a k-point that splits degenerate levels, and in PBEsol unless another came close there, so a higher one may be the true one. Only the nearest neighbours are listed, so longer bonds may be left out. In such a compound of Nb, HSE06's gap may be too wide as well as too narrow, and the levels' depths err with it. The edges' error also passes into the formation energies of charged states, and of those with a shallow or localised carrier.", "At one or more charges, the potentials at the distant atoms, on which the correction for the supercell's size is aligned, disagree among themselves. So that correction is unusually uncertain there, and the values that it's likeliest to spoil aren't given."]}, "run_times": {"this_property": ["Our DFT code, r²SCAN single point, 9 runs: from 7 s (10 atoms, 4×4×4 k-mesh) to 56 s (60 atoms, 1 k-point, spin-polarised, charged cell) on 4 vCPUs, summing to 4.6 min.", "Our DFT code, HSE06 single point (10 atoms, 4×4×4 k-mesh): 28 s on 16 vCPUs (AMD EPYC).", "Our DFT code, r²SCAN single point with band energies (10 atoms, 5×5×5 k-mesh, bands at 4 k-points): 13 s on 4 vCPUs (AMD EPYC).", "Our DFT code, r²SCAN DFPT Γ-point phonons, permittivity and Born charges with their ground state (10 atoms, 4×4×4 k-mesh, further k-points of its own for the field's response): 39 s on 4 vCPUs (AMD EPYC).", "pydefect, finite-size charge corrections, 27 runs: 2 to 3 s each on 4 vCPUs (AMD EPYC), summing to 56 s.", "Its runs, timed or not, include those on the perfect crystal, and any on an element, but not those behind its hull of competing phases."]}}